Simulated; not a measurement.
{"formula": "CsBiIn2I6", "space_group": "R3", "property": "Bader charges", "method": {"name": "r²SCAN+rVV10, with Bader's analysis of the density", "program": "our DFT code", "known_error": "In our tests on over 100 crystals, our DFT code's and VASP's mean charges of an element differed by 0.01 e in the median, and by about 0.3 e at most, in perchlorates, where our DFT code's match a calculation with all the electrons."}, "notes": ["A Bader charge is not an oxidation state: in a salt it's usually smaller, and in an alloy it also counts how the atoms share the space.", "Our own script averages the atoms' charges, and gives any maximum of the density on a bond between two like atoms of a non-metal or metalloid to those atoms.", "The values leave out spin–orbit coupling.", "The remaining notes are on the crystal's structure and ground state.", "Without spin–orbit coupling, the gap in r²SCAN+rVV10 of a compound of Pb, Bi or Po can be far wider than the real one, as it is in PbTe and Bi₂Te₃.", "With spin–orbit coupling a gap in r²SCAN+rVV10 is usually too narrow, so it needn't be nearer the real one than the gap without."], "values": {"mean_charges_e": {"Cs": 0.84, "Bi": 1.18, "In": 0.63, "I": -0.55}, "mean_basin_volumes_Å3": {"Cs": 43.2, "Bi": 24.9, "In": 31.2, "I": 53.7}}, "structure": {"cell": {"a": 8.328, "c": 23.543}, "sites": [["Cs", "3a", 0, 0, 0], ["Bi", "3a", 0, 0, 0.4893], ["In", "3a", 0, 0, 0.3101], ["In", "3a", 0, 0, 0.828], ["I", "9b", 0.0029, 0.5935, 0.0743], ["I", "9b", 0.0568, 0.3447, 0.2291]], "relaxed_in": "r²SCAN+rVV10", "starting_structure": "a calculated one from the Alexandria database"}, "ground_state": {"method": "r²SCAN+rVV10", "program": "our DFT code", "energy_above_hull_meV_per_atom": 95, "magnetic_order": "none"}, "notes_on_the_results": {"notes": ["The basins leave out 4% of the cell, where the density is under 0.001 electrons per bohr³."]}, "run_times": {"this_property": ["Our DFT code, r²SCAN+rVV10 single point with Bader charges (10 atoms, 98 k-points): 55 s on 4 vCPUs (Intel Xeon)."]}}